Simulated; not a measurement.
{"formula": "YPd4In2Ga", "space_group": "R-3m", "property": "plasma frequency and Fermi velocity", "method": {"name": "r²SCAN", "program": "The DFT code and BoltzTraP2 26.3.1", "known_error": "In our tests on 28 metals, its plasma frequencies missed the measured ones by 13% in the median and were mostly too high, most of all in the magnets Fe and FeSn, at 1.7 and 2.6 times the measured."}, "notes": ["BoltzTraP2 interpolated the bands from 1030 irreducible k-points. The sums over the Fermi surface are at 300 K, without spin–orbit coupling. The plasma frequency is Drude's, unscreened. All electrons are taken to have one mean free path λ, which isn't calculated. Correlations that make electrons heavier are left out."], "values": {"plasma_frequency_eV": 5.56, "rms_fermi_velocity_1e5_m_per_s": 7.34, "resistivity_times_mean_free_path_1e-16_ohm_m2": 12.1, "lowest_plasma_frequency_eV": 4.92, "highest_plasma_frequency_eV": 5.86, "resistivity_times_mean_free_path_along_best_axis_1e-16_ohm_m2": 11.1, "resistivity_times_mean_free_path_along_worst_axis_1e-16_ohm_m2": 14.4}, "structure": {"cell": {"a": 4.644, "c": 22.888}, "sites": [["Y", "3a", 0, 0, 0], ["Pd", "6c", 0, 0, 0.1304], ["Pd", "6c", 0, 0, 0.3914], ["In", "6c", 0, 0, 0.252], ["Ga", "3b", 0, 0, 0.5]], "relaxed_in": "r²SCAN", "starting_structure": "a calculated one from the Alexandria database"}, "ground_state": {"method": "r²SCAN", "program": "dft", "energy_above_hull_meV_per_atom": 72, "magnetic_order": "none"}, "notes_on_the_results": {"notes": ["The plasma frequency is 5.86 eV in the ab plane and 4.92 along c, with a root mean square of 5.56. On their own k-mesh, these sums have 0.39 states per eV and atom at the Fermi level.", "The resistivity times λ is 11.1 × 10⁻¹⁶ Ω m² in the ab plane and 14.4 along c, with a harmonic mean of 12.1."]}, "run_times": {"this_property": ["r²SCAN single point with band energies, 2 runs (8 atoms, 338 k-points): 15 s (bands at 58 k-points) and 23 s (bands at 144 k-points) on 4 vCPUs (AMD EPYC).", "r²SCAN single point with band energies, 5 runs (8 atoms, 338 k-points): from 12 s (bands at 320 k-points) to 24 s (bands at 1,030 k-points) on 16 vCPUs (AMD EPYC), summing to 83 s.", "BoltzTraP2, band interpolation and Boltzmann transport, 4 runs (8 atoms, 5 bands): from 7 s (58 irreducible k-points) to 13 s (1,030 irreducible k-points) on 4 vCPUs (Intel Xeon), summing to 35 s.", "Together these used 27 vCPU-minutes."]}}